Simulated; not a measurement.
{"kind": "the pinning of a ferroelectric domain wall by a point defect", "material": "Hf₀.₅Zr₀.₅O₂ (ordered, in planes that alternate along c)", "phase": "the polar orthorhombic phase (Pca2₁), with its long axis a, its polar and spacer layers of oxygen stacked along b, and its polar axis c. Its non-polar parent is taken as the cubic fluorite", "condition": "on its own relaxed lattice", "wall": "180° wall on (010), with the tetragonal pattern kept and the polar layers in register", "domains": "B is A under the operation (−a,b,−c) about a cation's site of the cubic fluorite. The tetragonal pattern is the oxygen columns' alternating shift along a.", "route": "As the wall moves, each oxygen stays within its own tetrahedron of cations.", "defect": "Zr in place of Hf, neutral", "site": "at (0, 0, 0) of the non-polar parent's cell", "method": "Plane-wave PAW DFT at 0 K, with no applied field and no zero-point energy, in our DFT code, whose builds are named with the runs below. The main method is r²SCAN+rVV10, on whose forces the structures were relaxed. The periodic cell has 216 sites and two walls, and is 45 Å long. Its vectors are held at the clean cell's, midway through a step. The defect repeats every 7.3 Å along the wall, one to 53 Å², and every energy is for that area. One wall was put at 4 places, 5.0 Å apart. At each, the defect began on its own site, wherever the switching had carried that, and its diffusion wasn't searched. Deep in a domain the defect lies 13.9 Å or more from either wall. Each time DFT relaxed it, the learned potential PET-MAD then relaxed 11 shaken copies, and DFT tried the lowest other forms that it found, and those from the wall's other places, if any. PET-MAD also relaxed up to 8 starts each time with one nearby oxygen moved by about 1 Å. DFT tried up to three low forms from those, and any like forms from the other places, short of a hop, which lowered none of the structures. A wall's stated distance leaves out any slide or lean of under a fifth of a step. At its lowest place, the host's moves and any empty site count from a clean cell whose wall lies only about there, which can shift them by 0.1 Å or more. A climbing elastic band joins each place to the next. It began on the clean wall's path, and on another too where PET-MAD found a lower one from other orders of the moving rows. The values in r²SCAN, PBEsol, LDA and HSE06 are single points on the main method's structures, stretched to each one's own lattice, which tend to agree better than separate relaxations would. At this wall the LDA can favour the form halfway through a step, where it usually has no point. So its barriers, which count from a band's ends, can lie far under its highest climbs, as they did by 21 to 69% in three alloys that are rich in Zr. Our DFT code's energies are on a shifted 2×2×1 k-mesh, at a cutoff of 540 eV (510 in HSE06). Its search for lower electronic states was on for each of those points, which were closed shells, without spin.", "numerical_checks": "For 55 cases in AlN, GaN and ZnO, a cell of 1.5 or 2 times the area, with longer columns, changed 54 bindings by 0.012 eV on average (7% of their mean size, and 0.15 eV at most, though some under 0.04 eV rose by half or more), and one by 0.22 eV, or 46% (GaN's N vacancy with a charge of +3, which took another form in the wider cell). But the barrier through the defect, less the clean wall's, fell in 46 of the 47 that have one, on average by about 100% of its mean size, and in nine enough to change its sign. For three defects in PbTiO₃, at 2.25 times the area, those two changes were 27% and 87%. For six at HfO₂'s Pbca wall, at twice the area, they were 7% and 104%, and for a charged vacancy the second changed sign. At another of HfO₂'s (010) walls three bindings fell by 8 to 38%, most for a charged vacancy that had held the wall partway through a step. So barriers, and such bindings, hold only for the cell that is named. Other walls of fluorites, and the niobates, hadn't been compared so. In 16 cases VASP's bindings on the same structures differed by 4% on average. Three times as many shaken copies changed none of 15 defects in AlN, HfO₂ and PbTiO₃ by over 1 meV, but shakes can miss a lower form altogether. Only fluorites can have had such starts, and the method says if they did. ", "series": ["The 180° wall on (010), with the tetragonal pattern kept and the polar layers in register, moving so that each oxygen stays within its own tetrahedron of cations, in Hf₀.₅Zr₀.₅O₂ (ordered, in planes that alternate along c), on its own relaxed lattice, with a defect at (0, 0, 0) of the non-polar parent's cell, in a supercell of 216 sites, changing the defect", "The 180° wall on (010), with the tetragonal pattern kept and the polar layers in register, moving so that each oxygen stays within its own tetrahedron of cations, in Hf₀.₅Zr₀.₅O₂ (ordered, in planes that alternate along c), with Zr in place of Hf, neutral, at (0, 0, 0) of the non-polar parent's cell, changing the biaxial strain", "The 180° wall on (010), with the tetragonal pattern kept and the polar layers in register, moving so that each oxygen stays within its own tetrahedron of cations, with Zr in place of a cation, neutral, at (0, 0, 0) of the non-polar parent's cell, in a supercell of 216 sites, changing the crystal"], "lab_check": "No measured wall energy, barrier or binding energy was found for HfO₂ or ZrO₂, so these values are unchecked. Of the first twelve 180° walls calculated in Hf₀.₅Zr₀.₅O₂, the main method's lowest is the one that is locally Pbca, which is the one that has been imaged (PMC8814215). That is a weak test, since earlier calculations agree. A preprint's line scans find more La at two of HfO₂'s walls than in the domains (arXiv:2603.15041), and our mark, set beforehand, was that La paired with a vacancy binds by over 0.05 eV at more than half of the walls. It does so at four of the six that were calculated, one of them by only 0.07 eV, and the other two give no binding, since the vacancy hops. That too is weak, as it tests only a sign, and our rule for telling a hop was settled after those runs.", "frame": "The wall lies in the xy plane, with the domain A above it and B below, and a step moves it upwards, so that B grows. From the non-polar parent, A's cations are shifted against its anions towards +x, and B's towards −x, and at a 90° wall both towards +z as well. A row is a line of atoms along x.", "meanings": "The binding energy is how far the lowest of the wall's places lies below the defect deep in the domain that it prefers. It's about zero or negative for a defect that repels the wall. The highest climb is the largest rise from any place to a later one as the wall passes, where steps beyond those calculated are taken to have the clean barrier.", "binding_energy_eV": {"r²SCAN+rVV10": 0.024, "r²SCAN": 0.023, "PBEsol": 0.019, "LDA": 0.022, "HSE06": 0.02}, "energy_deep_in_B_less_that_deep_in_A_eV": {"r²SCAN+rVV10": 0.0, "r²SCAN": 0.0, "PBEsol": 0.0, "LDA": 0.0, "HSE06": -0.001}, "clean_wall's_barrier_eV": {"r²SCAN+rVV10": 0.141, "r²SCAN": 0.158, "PBEsol": 0.127, "LDA": 0.08, "HSE06": 0.145}, "barrier_of_the_step_through_the_defect_upwards_and_downwards_eV": {"r²SCAN+rVV10": [0.098, 0.129], "r²SCAN": [0.11, 0.139], "PBEsol": [0.092, 0.117], "LDA": [0.052, 0.084], "HSE06": [0.105, 0.124]}, "highest_climb_to_pass_the_defect_upwards_and_downwards_eV": {"r²SCAN+rVV10": [0.164, 0.169], "r²SCAN": [0.18, 0.184], "PBEsol": [0.146, 0.15], "LDA": [0.102, 0.108], "HSE06": [0.165, 0.166]}, "agreement": "The methods agree on the sign of the defect's binding energy to the wall, and span 21% of the largest value. The methods agree on the sign of the barrier of the step through the defect, as the mean of its two directions, less the clean wall's, and span 64% of the largest value. The methods agree on the sign of the highest climb to pass the defect, in the harder direction, less the clean wall's barrier, and span 28% of the largest value.", "as_the_wall_passes": {"states": ["defect deep in A", "wall 8.9 Å below the defect", "top of band 1", "wall 3.8 Å below the defect", "top of band 2", "wall 1.3 Å above the defect", "top of band 3", "wall 6.2 Å above the defect", "defect deep in B"], "energies_eV": {"r²SCAN+rVV10": [0.0, 0.001, 0.146, 0.008, 0.106, -0.024, 0.125, -0.003, 0.0], "r²SCAN": [0.0, 0.001, 0.161, 0.006, 0.115, -0.023, 0.141, -0.004, 0.0], "PBEsol": [0.0, 0.001, 0.13, 0.005, 0.097, -0.02, 0.113, -0.003, 0.0], "LDA": [0.0, 0.001, 0.086, 0.009, 0.061, -0.022, 0.067, -0.003, 0.0], "HSE06": [0.0, 0.001, 0.144, -0.002, 0.103, -0.021, 0.131, -0.004, -0.001]}}, "in_r²SCAN+rVV10": {"clean_wall_energy_mJ_per_m2": 368, "single_domain": {"lattice_Å": {"a": 5.251, "b": 5.039, "c": 5.063}, "change_of_polarisation_as_the_wall_passes_by_Berry_phases_µC_per_cm2": 107.8}, "deep_in_A": {"Zr in place of Hf": {"distances_to_the_nearest_counter_ions_Å": [2.04, 2.13, 2.14, 2.15, 2.15, 2.24, 2.25, 3.28], "Bader_charge": 2.69}, "furthest_move_of_a_host_atom": "O, by 0.02 Å"}, "deep_in_B": {"Zr in place of Hf": {"distances_to_the_nearest_counter_ions_Å": [2.04, 2.13, 2.14, 2.15, 2.15, 2.24, 2.25, 3.28], "Bader_charge": 2.69}, "furthest_move_of_a_host_atom": "O, by 0.02 Å"}, "at_the_lowest_of_the_wall's_places": {"Zr in place of Hf": {"distances_to_the_nearest_counter_ions_Å": [2.04, 2.07, 2.11, 2.12, 2.23, 2.28, 2.36, 3.0], "Bader_charge": 2.69}, "furthest_move_of_a_host_atom": "O, by 0.04 Å"}}, "from_the_last_filled_level_to_the_first_empty_one_on_the_k-mesh_deep_in_A_deep_in_B_and_at_the_lowest_place_eV": {"r²SCAN+rVV10": [4.48, 4.48, 4.5], "HSE06": [5.6, 5.6, 5.62], "with_the_walls_and_no_defect": {"r²SCAN+rVV10": 4.5, "HSE06": 5.62}}, "structure_in_r²SCAN+rVV10": {"about": "The atoms within 3.9 Å of the defect at the lowest of the wall's places, in Å from it.", "atoms": ["Zr 0.000 0.000 0.000", "O -0.906 0.898 -1.592", "O -1.311 -1.019 1.232", "O 1.728 -0.636 -1.028", "O 1.206 1.205 1.253", "O -0.822 -1.767 -1.074", "O 1.210 -1.509 1.205", "O -1.314 1.536 1.213", "O 1.619 1.950 -1.611", "Zr 2.390 -0.052 2.456", "Hf -0.105 -2.507 2.426", "Zr -2.495 -2.478 -0.020", "O -3.351 -0.627 -1.032", "Zr 2.563 -2.481 -0.019", "Zr -2.675 -0.044 2.450", "Zr 2.459 0.223 -2.675", "O 0.696 -0.760 3.497", "Hf -0.100 2.747 2.430", "Hf -0.078 2.560 -2.693", "O -0.809 3.483 -1.063", "Zr -2.500 2.769 -0.019", "Zr -2.611 0.222 -2.677", "Zr 2.567 2.773 -0.020", "Hf -0.076 -2.692 -2.693"]}, "run_times": ["r²SCAN+rVV10 relaxation of the unit cell in our DFT code, with starts or steps proposed by the learned potential PET-MAD, and its Berry phases (12 atoms): 55 s on 8 vCPUs (AMD EPYC).", "r²SCAN+rVV10 relaxations and elastic bands of a clean wall in our DFT code, with starts or steps proposed by the learned potential PET-MAD (108 atoms): 3,581 s on 8 vCPUs (AMD EPYC).", "r²SCAN+rVV10 single points in our DFT code, with a search for lower electronic states (108 atoms): 784 s on 8 vCPUs (AMD EPYC).", "r²SCAN+rVV10 relaxations and elastic bands of the clean wall in the defect's cell, in our DFT code, with starts or steps proposed by the learned potential PET-MAD (216 atoms): 1,965 s on 32 vCPUs (AMD EPYC).", "r²SCAN+rVV10 relaxations of the defect with the wall at one place, in our DFT code, with starts or steps proposed by the learned potential PET-MAD, 6 runs (216 atoms): 200 to 350 s each on 16 vCPUs (AMD EPYC).", "r²SCAN+rVV10 relaxations in our DFT code, where the defect's forms at the wall's places differed, from each other's: 5 s on 16 vCPUs (AMD EPYC).", "a search by the learned potential PET-MAD for forms of the defect with one anion moved far, and r²SCAN+rVV10 relaxations in our DFT code of any low ones, 6 runs: 109 to 236 s each on 16 vCPUs (AMD EPYC, Intel Xeon).", "r²SCAN+rVV10 elastic bands of one step of the wall, in our DFT code, with starts or steps proposed by the learned potential PET-MAD, 3 runs (216 atoms): 1,164 to 1,367 s each on 16 vCPUs (AMD EPYC).", "r²SCAN+rVV10 single points in our DFT code, with a search for lower electronic states, 2 runs (216 atoms): 1,004 to 1,711 s each on 16 vCPUs (AMD EPYC).", "r²SCAN relaxation of the unit cell in our DFT code, with starts or steps proposed by the learned potential PET-MAD, and its Berry phases (12 atoms): 61 s on 8 vCPUs (AMD EPYC).", "r²SCAN single points in our DFT code, with a search for lower electronic states, 2 runs (216 atoms): 987 to 1,767 s each on 16 vCPUs (AMD EPYC).", "PBEsol relaxation of the unit cell in our DFT code, with starts or steps proposed by the learned potential PET-MAD, and its Berry phases (12 atoms): 62 s on 8 vCPUs (AMD EPYC).", "PBEsol single points in our DFT code, with a search for lower electronic states, 2 runs (216 atoms): 329 to 530 s each on 16 vCPUs (AMD EPYC, Intel Xeon).", "LDA relaxation of the unit cell in our DFT code, with starts or steps proposed by the learned potential PET-MAD, and its Berry phases (12 atoms): 55 s on 8 vCPUs (AMD EPYC).", "LDA single points in our DFT code, with a search for lower electronic states, 2 runs (216 atoms): 239 to 410 s each on 16 vCPUs (AMD EPYC).", "HSE06 relaxation of the unit cell in our DFT code, with starts or steps proposed by the learned potential PET-MAD (12 atoms): 60 s on 8 vCPUs (AMD EPYC).", "HSE06 single points in our DFT code, with a search for lower electronic states, 2 runs (216 atoms): 147 to 232 s each on one H200."]}